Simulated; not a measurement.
{"formula": "WMo", "space_group": "Imma", "property": "electric field gradients and quadrupole couplings", "method": {"name": "r²SCAN", "program": "dft", "known_error": "In our tests on 74 crystals, 83 quadrupole couplings of various elements lay typically 10% from the measured ones, and within 25% four times in five, though small ones can be far off."}, "notes": ["The gradients are for atoms at rest. Vzz is the tensor's principal value of largest size. A coupling is the size of eQVzz/h, for the isotope's tabulated quadrupole moment Q (Stone, IAEA, INDC(NDS)-0833, 2021).", "Spin–orbit coupling is left out, which can move the gradients at and beside W. In our tests it moved some heavy elements' by next to nothing, and Bi's in Bi₂Se₃ by over half.", "We haven't compared a gradient at W with measurement, so the known error doesn't cover it."], "caution": "Some of these results are doubtful; see the notes after them.", "values": {"sites": {"W": {"Vzz_1e21_V_per_m2": -1.9, "asymmetry": 0.72}, "Mo": {"Vzz_1e21_V_per_m2": 0.89, "asymmetry": 0.78, "Vzz_axis": "along c", "isotope": "95Mo", "quadrupole_coupling_size_MHz": 0.472, "highest_NQR_line_MHz": 0.129}}}, "structure": {"cell": {"a": 3.159, "b": 4.468, "c": 8.937}, "sites": [["W", "4e", 0, 0.25, 0.1249], ["Mo", "4e", 0, 0.25, 0.625]], "relaxed_in": "r²SCAN", "starting_structure": "a calculated one from the Alexandria database"}, "ground_state": {"method": "r²SCAN", "program": "dft", "energy_above_hull_meV_per_atom": 0, "magnetic_order": "none"}, "notes_on_the_results": {"notes": ["By Löwdin's projections, Mo's d orbitals hold 5.29 electrons, and dxy + dx²−y² − (dxz + dyz)/2 − dz² is +0.03, with z along the axis of Vzz. These counts move charge from anions to cations, so they compare only between sites with like neighbours, and to about 0.03 electron. A positive imbalance makes Vzz more positive, but uneven p orbitals, which aren't counted, often outweigh it.", "At W, a coarser mesh of k-points may change the gradient by up to a quarter, or by 0.04 × 10²¹ V/m² where it is small."]}, "run_times": {"this_property": ["r²SCAN single point with electric field gradients, 2 runs (4 atoms): 9 s (6,561 k-points) and 17 s (16,464 k-points) on 16 vCPUs (AMD EPYC).", "r²SCAN single point (4 atoms, 3,456 k-points): 33 s on 4 vCPUs (AMD EPYC).", "Together these used 9.1 vCPU-minutes."]}}